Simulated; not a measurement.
{"property": "core-level binding energies and their shifts (XPS)", "surface": "Si(100)-(2×1), with one H on each dimer atom", "species": "HfCl4 (hafnium tetrachloride), adsorbed whole. Its Hf is bonded to 1 H of the surface.", "structure_from": "r²SCAN+rVV10 in our DFT code relaxed it, after a search with a learned potential. It's the lowest structure found in which the adsorbate stays whole, and its reactions, which may lead lower, weren't searched for. In that functional it lies at -0.46 eV from the clean slab and the free adsorbate.", "series": ["Core levels after adsorption of compounds of Hf on Si(100)-(2×1), with one H on each dimer atom, changing the ligands", "Core levels after adsorption of the compounds MCl4 on Si(100)-(2×1), with one H on each dimer atom, changing the central atom M", "Core levels after adsorption of HfCl4 on H-ended (100) faces, changing the semiconductor", "Core levels after adsorption of HfCl4 on H-ended Si, changing the face", "Core levels after adsorption of HfCl4 on the metals, nitrides and oxides that meet in selective deposition, changing the surface", "Core levels after adsorption of HfCl4 on Si(100), changing how the surface is ended"], "slab": "The slab was cut from the bulk crystal, with 7 atomic layers and an H-capped back. The lowest 2 layers and their H are held. Here its cell has 56 Si, 24 H, Hf and 4 Cl in all, on 1.18 nm², which makes 0.85 of the added species per nm². This is the flat monohydride, whereas a wafer that was last cleaned in HF is rougher and richer in H.", "definition": "A binding energy is the energy that takes one electron out of that atom's core shell, with the other electrons relaxed and the nuclei held, as in the main line of an X-ray photoelectron spectrum (XPS). It counts from the clean face's vacuum level, with the substrate's own lines held where they are on the clean face, as spectra are aligned in practice. A measured spectrum counts from the sample's Fermi level, and so lies several eV lower, so it's the distances between the lines here, the substrate's included, that compare with one. A shift is this line less the other, so that a positive one is a higher binding energy. Its initial-state part is the change in the depth of the shell's Kohn–Sham level without a hole, and its final-state part is the rest, which is negative where the hole is better screened. Satellites, multiplets and vibrations are left out.", "method": "Plane-wave PAW DFT in VASP 6.6.1, in r²SCAN, HSE06 and PBEsol, all on that one structure, with a cutoff of 450 eV, real-space projectors, Gaussian smearing of 0.05 eV, a shifted 2×2 mesh, and the Coulomb kernel cut off across the vacuum. The PAW files are Si_GW, H, Hf_sv_GW and Cl_GW. Each energy is the difference of two self-consistent total energies, with and without the hole (ΔSCF). The hole is spherical and has no spin, and the rest of the core is frozen. The runs have no spin. The electron leaves the slab. Our own classical correction turns the thin slab, with a hole in every cell, into a thick solid with one hole. It treats the hole as a charge in a layered dielectric (after Komsa and Pasquarello, Phys. Rev. Lett. 110, 095505, 2013), whose permittivity is the slab's own answer to a field in r²SCAN. With a hole the bands' fillings are held, with few or no empty bands, so VASP's warnings of too few bands and of their order are expected. The energy is minimised until a step gains under 3 meV, or for at most 16 steps (twice, if those still gain over 30), in PBEsol from the ground state's orbitals, and then in each other functional from the last one's. That aims at the state which grows out of the ground state, though where the hole pulls an empty level down, electrons can drift into it. HSE06 took one point of that mesh, plus r²SCAN's change from there to the whole mesh. Charges are Bader's, from critic2, and count the hole's own. They're only a rough guide to a shift, since a hole makes its atom's basin swell, and the border between two atoms of one element moves easily. So a species' gain of Bader electrons overstates what the hole draws from the slab, most of all where its atom is bonded to the surface. A bond here is a distance within about 0.4 Å of the sum of two covalent radii.", "scale": "The calculation gives only differences, so each functional is made to match one measured line of each element, which no shift depends on: Hf 4f7/2 at 14.2 eV from the Fermi level in hafnium (as given by the X-Ray Data Booklet), with HSE06 made to match r²SCAN on HfCl4 gas instead; Cl 2p3/2 at 207.39 eV in HCl gas (as given by Beach, 1985); Si 2p3/2 at 107.1 eV in SiH4 gas (our estimate from the 107.3 eV that Ozaki et al., 2016 give for Si 2p, which we take for the doublet's centre). ", "known_errors": "Our lab check was on bare and ended faces of Si, Ge, diamond and SiC, small organic molecules on Si and Ge, and bare III–V faces. r²SCAN missed 31 measured shifts between two lines of one element in one sample by 0.12 eV on average, or 25% of their mean size (HSE06 by 0.12 eV and PBEsol by 0.14 eV), and by 0.6 at most, and had the right sign in 24 of the 25 of 0.2 eV or more. It missed 6 distances between lines of unlike elements by 0.17 eV on average, or 0.06% (HSE06 by 0.16 eV and PBEsol by 0.24 eV), and by 0.3 at most. In a change of those from one species or surface to another it missed by 0.23 eV, or 25% of the changes' mean size. That met our own marks. It had no case like this one, with such a species on this sort of substrate, so these values' errors may be larger. A transition metal's own line in a compound is less sure: r²SCAN missed 6 measured shifts of Ti, Cr, Fe and Co between gases by 0.45 eV on average, or 18% (HSE06 by 0.30 eV). The scale of Hf is set in a metallic crystal, and carries over to other materials less well. On such scales r²SCAN's binding energies of gases were off from measurements by -0.1 to +0.1 eV for Sn, -1.2 to -0.3 eV for Ti, -1.1 to -0.3 eV for Cr, +0.3 to +0.4 eV for Fe and +0.2 to +0.9 eV for Co (at most 0.3%), and no other element was tested. A distance between such a line and another element's has that error too, and shifts between like compounds should be surer. On the molecules by which we chose the PAW files, r²SCAN's shifts differed on average from those of all-electron PySCF, whose whole core relaxes, by 0.04 eV for Hf (2%; 3 molecules; 0.25 eV in the final-state part alone), 0.09 eV for Cl (3%; 7 molecules; 0.03 eV in the final-state part alone) and 0.18 eV for Si (7%; 6 molecules; 0.11 eV in the final-state part alone). In tests on a few insulators and semiconductors, a line moved by 0.03 eV on average and 0.16 at most with the holes twice as far apart, at the same coverage (21 holes, in PBEsol); by 0.03 eV on average and 0.10 at most with a thicker slab (9 holes, in PBEsol); by 0.01 eV on average and 0.08 at most with a finer k-mesh (15 holes, in PBEsol); by 0.03 eV on average and 0.13 at most with a cutoff of 600 eV and exact projectors (9 holes, in r²SCAN). No shift of a surface species from a free molecule was checked against measurements, and such a one also has the error of the face's vacuum level. The lines are for this coverage, and include the field of the species in the other cells. In three PBEsol tests outside metals, a quarter of the coverage moved a line by 0.14 to 0.37 eV, or 14 to 27% of the species' change to the vacuum level. A line also depends on its structure: bonds 0.02 Å shorter moved one molecule's Hf 4f by 0.22 eV.", "substrate": {"about": "Its own lines are of a hole on one atom near the clean slab's middle, which is only 4 Å under its outermost atoms, moved by their initial-state shifts to the mean of that element's atoms there.", "binding_energy_eV": {"Si 2p3/2": {"r²SCAN": 103.85, "HSE06": 103.91, "PBEsol": 103.99}}, "standard_deviation_of_those_atoms'_levels_in_r²SCAN_eV": {"Si": 0.17}, "electronic_permittivity_in_the_slab's_middle_in_r²SCAN": 11.3, "change_of_the_vacuum_level_from_the_clean_face's_in_r²SCAN_eV": 0.41}, "lines": [{"line": "Hf 4f7/2", "atom": "Hf1", "which_is": "Hf in HfCl4, bonded to 4 Cl and H", "atoms_like_it_with_itself": 1, "bond_lengths_ang": {"Cl": [2.3, 2.32, 2.32, 2.32], "H": [2.32]}, "height_over_the_clean_face's_outermost_heavy_atom_ang": 3.2, "doubt": "Its energy was slow to settle, probably as electrons drifted into a level that the hole pulls down. So every functional's value may include some or all of that transfer, and a measured line may be split, or lie higher. ", "binding_energy_eV": {"r²SCAN": 22.47, "HSE06": 22.47, "PBEsol": 22.04}, "shifts": [{"from": "free HfCl4's Hf bonded to 4 Cl", "eV": {"r²SCAN": -1.8, "HSE06": -1.79, "PBEsol": -1.85}, "initial-state_part_in_r²SCAN_eV": -0.33, "final-state_part_in_r²SCAN_eV": -1.47}], "in_r²SCAN": {"bader_charge_without_and_with_the_hole_e": [2.31, 2.28], "species'_gain_of_bader_electrons_with_the_hole": 0.19, "correction_for_the_hole's_images_already_included_eV": 3.13}}, {"line": "Cl 2p3/2", "atom": "Cl2", "which_is": "Cl in HfCl4, bonded to Hf", "atoms_like_it_with_itself": 4, "bond_lengths_ang": {"Hf": [2.32]}, "height_over_the_clean_face's_outermost_heavy_atom_ang": 4.0, "binding_energy_eV": {"r²SCAN": 204.37, "HSE06": 204.39, "PBEsol": 204.34}, "shifts": [{"from": "free HfCl4's Cl bonded to Hf", "eV": {"r²SCAN": -1.76, "HSE06": -1.76, "PBEsol": -1.79}, "initial-state_part_in_r²SCAN_eV": -0.47, "final-state_part_in_r²SCAN_eV": -1.29}], "in_r²SCAN": {"bader_charge_without_and_with_the_hole_e": [-0.59, 0.11], "species'_gain_of_bader_electrons_with_the_hole": 0.14, "range_of_the_like_atoms'_initial-state_shifts_from_this_one_eV": [-0.05, 0.09], "correction_for_the_hole's_images_already_included_eV": 3.25}}], "agreement_of_the_functionals": {"shifts_whose_sign_they_agree_on": 2, "shifts_whose_sign_they_disagree_on": 0, "their_mean_span": "0.05 eV, or 3% of the shifts' mean size"}, "structure": {"about": "In Å, with z along the outward normal. The atoms with lines are numbered, and the rest of the species and the slab's nearest atoms follow.", "cell_ang": [[10.872, 0.0, 0.0], [0.0, 10.872, 0.0], [0.0, 0.0, 25.0]], "atoms": ["Hf1 0.00 0.00 0.00", "Cl2 -1.54 1.54 0.79", "H -0.95 0.95 -1.89", "Cl -0.89 -1.86 -1.06", "Cl 1.86 0.89 -1.06", "Cl 0.89 -0.89 1.93", "Si -1.32 1.32 -3.31", "H 1.80 3.70 -1.85", "H -3.71 -1.81 -1.85", "H 4.80 0.67 -1.85", "H -0.67 -4.81 -1.85", "H 2.11 -2.12 -1.84", "Si -3.02 3.02 -3.25", "Si 0.51 2.24 -4.46", "Si -2.24 -0.51 -4.46", "H -3.37 3.37 -1.85"]}, "run_times": ["the ground state of a slab in VASP, in PBEsol and then r²SCAN, with its answer to a field (85 atoms): 449 s on 16 vCPUs (AMD EPYC).", "the ground state of a slab in VASP, in PBEsol and then r²SCAN and then HSE06 (85 atoms): 824 s on 16 vCPUs (AMD EPYC).", "a core hole of a slab in VASP, in PBEsol and then r²SCAN, 2 runs (85 atoms): 227 to 242 s each on 16 vCPUs (Intel Xeon).", "a core hole of a slab in VASP, in PBEsol and then r²SCAN and then HSE06, 2 runs (85 atoms): 392 to 499 s each on 16 vCPUs (AMD EPYC)."]}